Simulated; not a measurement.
{"formula": "KCuS", "space_group": "Pnma", "property": "point defect", "of": {"defect": "P on S's site"}, "method": {"name": "HSE06 supercell at one k-point, with the atoms held where r²SCAN+rVV10 left them after a search in PBEsol, and corrected for its size", "program": "VASP 6.6.1, with our DFT code for the band gap and the permittivities, and pydefect 0.10.1 for the correction", "known_error": "Only two deep acceptors' levels were checked, which were 0.06 and 0.13 eV deeper than measured; it binds localised holes less deeply than our study in r²SCAN, by up to 2 eV in the widest gaps."}, "notes": ["Charges from +1 to −1 were calculated, in a supercell of 48 atoms whose images lie 12.1 Å apart. There, at one mean-value k-point, away from Γ, VASP relaxed eight defect structures with PBEsol, and then, with r²SCAN+rVV10, the best at each charge that the defect held. A relaxation stops, often at its first step in the second functional, once it is predicted to gain under 4 meV more in the first or 8 meV in the second, and that gain is counted. One that runs out of steps may have up to 50 meV left. The size correction (after Kumagai and Oba) uses a static permittivity of 5.1 to 6.7 by axis.", "Only the nearest neighbours are listed, so longer bonds may be left out.", "The remaining notes are on the crystal's structure and ground state.", "A real form can lie above another if it is made at high pressure or temperature. DFT can also misrank two forms, as r²SCAN puts rutile above anatase, and hcp Co above bcc.", "r²SCAN+rVV10 puts Cu's and Ag's filled d levels too high, so such a compound's gap is typically 0.6 to 1.1 eV too narrow, and can close."], "caution": "Some of these results are doubtful; see the notes after them.", "values": {"host_band_gap_eV": 2.94, "stable_charges": [0, -1], "transition_levels": [{"charges": "0/-1", "above_valence_band_eV": 1.64, "below_conduction_band_eV": 1.3}]}, "structure": {"cell": {"a": 10.629, "b": 5.224, "c": 6.179}, "sites": [["K", "4c", 0.1556, 0.25, 0.4791], ["Cu", "4a", 0, 0, 0], ["S", "4c", 0.4114, 0.25, 0.7278]], "relaxed_in": "r²SCAN+rVV10", "starting_structure": "a calculated one from the Materials Project"}, "ground_state": {"method": "r²SCAN+rVV10", "program": "our DFT code", "energy_above_hull_meV_per_atom": 24, "magnetic_order": "none"}, "notes_on_the_results": {"notes": ["VASP then ran HSE06 on four of the defect's structures and on the perfect cell, with the atoms held. Those are the states that were stable in r²SCAN or might become so, and the hybrid hasn't tested any other charge. The valence-band top is the perfect cell's highest level, moved by r²SCAN's step from its k-point to the true top, and the gap of 2.9 eV is HSE06's by our DFT code.", "As the Fermi level rises through the gap, the defect's charge goes from 0 to −1. (0/−1) lies 1.64 eV above the valence-band top and 1.30 eV below the conduction-band bottom. No positive state was found to be stable in the gap (though the crossing (+1/0) lies only 0.48 eV inside the valence band).", "Counting from the valence-band top, the study from r²SCAN+rVV10's energies, in the same gap, has (+1/0) unsettled at 0.24 eV; (0/−1) at 1.67 eV. That study's energy at a charge of 0 isn't plain r²SCAN's, whose self-interaction tends to spread a carrier. The trapped hole's energy is taken from its orbital, as calculated in the same structure without that carrier.", "At a charge of −1, it has 2 Cu at 2.15 Å, where S had 2 Cu at 2.14 Å. At a charge of 0, with one unpaired electron and 50% of the atoms' spin on one P, it has 2 Cu at 2.15 Å, where S had 2 Cu at 2.14 Å.", "With self-interaction taken out, the study in r²SCAN traps a hole 1.67 eV from the valence-band top, at a charge of 0. Methods can differ by half an eV or more on such a carrier, even on one structure.", "HSE06 often makes so wide a gap too narrow, by a few tenths of an eV or, in the widest, by over 2 eV, so levels may lie further from one edge or both than is given, and one just inside the true gap may be missed.", "The remaining notes are on the crystal's structure and ground state.", "Another structure of this formula, one from Alexandria in space group Cmcm, lies 12 meV per atom below the crystal."]}, "run_times": {"this_property": ["Our DFT code, r²SCAN single point, 2 runs (12 atoms): 11 s (36 k-points) and 14 s (108 k-points) on 4 vCPUs (AMD EPYC).", "Our DFT code, r²SCAN single point with band energies (12 atoms, 36 k-points, bands at 67 k-points): 7 s on 16 vCPUs (AMD EPYC).", "Our DFT code, r²SCAN single point with band energies (12 atoms, 36 k-points, bands at 15 k-points): 12 s on 4 vCPUs (AMD EPYC).", "Our DFT code, HSE06 single point with band energies (12 atoms, 32 k-points, bands at 1 k-point): 89 s on 16 vCPUs (AMD EPYC).", "Our DFT code, r²SCAN single point with band energies (12 atoms, 64 k-points, bands at 4 k-points): 13 s on 4 vCPUs (AMD EPYC).", "Our DFT code, r²SCAN DFPT Γ-point phonons, permittivity and Born charges with their ground state (12 atoms, 48 k-points, further k-points of its own for the field's response): 76 s on 16 vCPUs (AMD EPYC).", "pydefect, finite-size charge corrections, 15 runs: 2 s each on 4 vCPUs, summing to 30 s.", "Its runs, timed or not, include those on the perfect crystal, and the semilocal search for the defect's structures."]}}